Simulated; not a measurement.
{"formula": "CuMgInTe3", "space_group": "Cm", "property": "dielectric response", "method": {"name": "r²SCAN perturbation theory for the field, and r²SCAN+rVV10 finite displacements for the vibrations, at 0 K", "program": "dft"}, "notes": ["In our tests on crystals that have gaps under 1.5 eV and no Pb or Bi, the electronic permittivity was up to 40% off.", "Our six compounds of Cu had electronic permittivities 15 to 38% too high.", "The indices and the reflectance, at normal incidence, hold well below the gap and above the vibrations, and the polarisability is by Clausius and Mossotti's relation. A single permittivity is a mean over directions, and the single index and the reflectance follow from the mean electronic permittivity. The principal indices are listed lowest first, and the birefringence is their spread.", "Tensors have x along a and y in the plane of a and b, and a Born tensor is that of the atom at its site's listed position, with a row for each direction of the field. An element's sites are numbered in the structure's order.", "The listed frequencies are harmonic, at Γ and transverse, with each degenerate set given once. Stability away from Γ wasn't calculated.", "The static permittivity is for a cell that keeps its shape, so it leaves out any part from a piezoelectric strain.", "The values leave out spin–orbit coupling.", "The remaining notes are on the crystal's structure and ground state.", "r²SCAN+rVV10 puts Cu's and Ag's filled d levels too high, so such a compound's gap is typically 0.6 to 1.1 eV too narrow, and can close.", "With spin–orbit coupling a gap in r²SCAN+rVV10 is usually too narrow, so it needn't be nearer the real one than the gap without."], "caution": "Some of these results are doubtful; see the notes after them.", "values": {"static_permittivity": 10.7, "electronic_permittivity": 8.46, "ionic_permittivity": 2.27, "refractive_index": 2.91, "principal_refractive_indices": [2.884, 2.906, 2.934], "birefringence": 0.05, "reflectance_below_the_gap": 0.238, "electronic_polarisability_Å3_per_formula_unit": 31.7, "static_permittivity_tensor": [[10.5, 0, 0], [0, 11.0, 0], [0, 0, 10.7]], "electronic_permittivity_tensor": [[8.45, 0, 0], [0, 8.32, 0], [0, 0, 8.61]], "born_charges_e": [{"site": "Cu", "mean": 0.86, "tensor": [[0.79, 0, -0.07], [0, 0.93, 0], [0.18, 0, 0.85]]}, {"site": "Mg", "mean": 1.95, "tensor": [[2.02, 0, -0.39], [0, 1.76, 0], [0.23, 0, 2.08]]}, {"site": "In", "mean": 2.66, "tensor": [[2.61, 0, -0.19], [0, 2.86, 0], [0.31, 0, 2.5]]}, {"site": "Te1", "mean": -1.89, "tensor": [[-1.18, 0, -0.07], [0, -2.38, 0], [-0.58, 0, -2.11]]}, {"site": "Te2", "mean": -1.65, "tensor": [[-2.18, 0, 0.12], [0, -1.32, 0], [-0.24, 0, -1.45]]}, {"site": "Te3", "mean": -1.92, "tensor": [[-2.05, 0, 0.59], [0, -1.86, 0], [0.1, 0, -1.86]]}], "infrared_active_frequencies_cm-1": [44, 49, 70, 72, 117, 127, 140, 144, 150, 171, 174, 180, 240, 245, 265], "permittivity_that_each_adds": [0.07, 0.09, 0.04, 0.05, 0.01, 0.03, 0.03, 0.11, 0.44, 0.27, 0.05, 0.23, 0.32, 0.24, 0.28], "other_optical_frequencies_cm-1": [], "highest_polar_longitudinal_frequency_cm-1": 279}, "structure": {"cell": {"a": 14.748, "b": 4.443, "c": 6.277, "beta": 115.18}, "sites": [["Cu", "2a", 0, 0, 0], ["Mg", "2a", 0.3384, 0, 0.3245], ["In", "2a", 0.6631, 0, 0.6373], ["Te", "2a", 0.1572, 0, 0.9131], ["Te", "2a", 0.4985, 0, 0.2042], ["Te", "2a", 0.8448, 0, 0.5957]], "relaxed_in": "r²SCAN+rVV10", "starting_structure": "a calculated one, made by putting other elements into a structure from the Materials Project or the Crystallography Open Database and relaxing it with the learned potential PET-OMat"}, "ground_state": {"method": "r²SCAN+rVV10", "program": "dft", "energy_above_hull_meV_per_atom": 27, "magnetic_order": "none"}, "notes_on_the_results": {"notes": ["The least direct gap is only 0.86 eV in r²SCAN, whose gaps are usually too narrow, so the electronic permittivity and the figures that follow from it may be too large. In our tests r²SCAN's ε∞ was 7% above measurement in GaAs, but 29% in Cu₂O, whose band edge has d states.", "Of the 2.27 that the ions add to the mean permittivity, 0.44 comes from the vibration at 150 cm⁻¹ (kinetic energy 54% Te and 46% In), 0.32 from that at 240 cm⁻¹ (87% Mg and 13% Te) and 0.28 from that at 265 cm⁻¹ (89% Mg and 11% Te). The lowest vibration that adds 0.1 or more is at 144 cm⁻¹ (61% Cu and 31% Te), and adds 0.11. The polar vibrations' mean frequency, weighted by what each adds and taken over inverse squares, is 138 cm⁻¹. That leaves out those under 49 cm⁻¹, which together add only 0.07.", "The lowest optical vibration's kinetic energy is 60% Te and 27% Cu, and the highest one's 89% Mg and 11% Te."], "on_the_method": {"known_error": "In our tests against measurements, in r²SCAN, electronic permittivities over 5, in transition metals' compounds, were typically 16% too high (12 crystals), and static ones under 20 in those compounds were 13% off (10, mostly measured at room temperature)."}}, "run_times": {"this_property": ["r²SCAN+rVV10 finite-difference Γ-point phonons with their ground state (6 atoms, 135 k-points): 85 s on 16 vCPUs (AMD EPYC).", "r²SCAN DFPT permittivity and Born charges with their ground state (6 atoms, 135 k-points, further k-points of its own for the field's response): 55 s on 16 vCPUs (AMD EPYC).", "Together these used 37 vCPU-minutes."]}}